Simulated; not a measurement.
{"formula": "WMoSe2S2", "space_group": "P-6m2", "property": "point defect", "of": {"defect": "Mo vacancy"}, "method": {"name": "HSE06 supercell at one k-point, with the atoms held where r²SCAN+rVV10 left them after a search in PBEsol, and corrected for its size", "program": "VASP 6.6.1, with our DFT code for the band gap and the permittivities, and pydefect 0.10.1 for the correction"}, "notes": ["Charges from +2 to −4 were calculated, in a supercell of 54 atoms whose images lie 9.7 Å apart. There, at one mean-value k-point, away from Γ, VASP relaxed 38 defect structures with PBEsol, and then, with r²SCAN+rVV10, the best at each charge that the defect held. A relaxation stops, often at its first step in the second functional, once it is predicted to gain under 4 meV more in the first or 8 meV in the second, and that gain is counted. One that runs out of steps may have up to 50 meV left. The size correction (after Kumagai and Oba) uses a static permittivity of 6.1 to 14.9 by axis.", "At a charge of −2 or above, the vacancy's holes can bond the anions around it in many ways. So further starting structures brought those anions together, or moved one towards the empty site. The most promising new structures, if any, were also relaxed in r²SCAN+rVV10, and count where it finds them clearly lower. A still lower one isn't ruled out.", "Each charge's spin was chosen at a k-point that splits degenerate levels, and in PBEsol unless another came close there, so a higher one may be the true one."], "caution": "Some of these results are doubtful; see the notes after them.", "values": {"host_band_gap_eV": 1.25, "stable_charges": [0, -1], "transition_levels": [{"charges": "0/-1", "above_valence_band_eV": 0.74, "below_conduction_band_eV": 0.52}]}, "structure": {"cell": {"a": 3.232, "c": 12.814}, "sites": [["W", "1a", 0, 0, 0], ["Mo", "1d", "1/3", "2/3", 0.5], ["Se", "2g", 0, 0, 0.3687], ["S", "2h", "1/3", "2/3", 0.1204]], "relaxed_in": "r²SCAN+rVV10", "starting_structure": "a calculated one from the Alexandria database"}, "ground_state": {"method": "r²SCAN+rVV10", "program": "our DFT code", "energy_above_hull_meV_per_atom": 13, "magnetic_order": "none"}, "notes_on_the_results": {"notes": ["VASP then ran HSE06 on three of the defect's structures and on the perfect cell, with the atoms held. Those are the states that were stable in r²SCAN or might become so, and the hybrid hasn't tested any other charge. The valence-band top is the perfect cell's highest level, moved by r²SCAN's step from its k-point to the true top, and the gap of 1.3 eV is HSE06's by our DFT code. These values leave out spin–orbit coupling, which narrows the ground state's gap by 0.04 eV.", "As the Fermi level rises through the gap, the defect's charge goes from 0 to −1. (0/−1) lies 0.74 eV above the valence-band top and 0.52 eV below the conduction-band bottom. No positive state was found to be stable in the gap.", "Counting from the valence-band top, the study from r²SCAN+rVV10's energies, in the same gap, has (0/−1) at 0.70 eV. Not all of that study's levels are settled.", "At a charge of −1, with three unpaired electrons and 71% of the atoms' spin on four Mo and two Se, its 6 nearest Se (at first 2.51 Å away) move by up to 0.1 Å outwards and 0.2 Å inwards. At a charge of 0, with two unpaired electrons and 65% of the atoms' spin on four Mo, its 6 nearest Se (at first 2.51 Å away) move by up to 0.1 Å outwards and 0.3 Å inwards.", "In r²SCAN another spin lay about as low at a charge of −1. The hybrid wasn't run with that spin, so such a charge may be more stable than it seems here.", "The remaining notes are on the crystal's structure and ground state.", "At its size, the gap in r²SCAN+rVV10 is typically 20 to 40% too narrow, by our tests, and can be under half the real one."], "on_the_method": {"known_error": "This sort of defect wasn't checked systematically, but donors' levels deeper than 0.1 eV were 0.3 eV from measured ones on average, and anion vacancies' 0.5 eV."}}, "run_times": {"this_property": ["Our DFT code, r²SCAN single point, 2 runs (6 atoms): 3 s (98 k-points) and 6 s (432 k-points) on 4 vCPUs (AMD EPYC).", "Our DFT code, r²SCAN single point with band energies, 3 runs (6 atoms): from 6 s (300 k-points, bands at 12 k-points) to 20 s (300 k-points, bands at 124 k-points) on 4 vCPUs, summing to 35 s.", "Our DFT code, HSE06 single point with band energies (6 atoms, 243 k-points, bands at 2 k-points): 54 s on 16 vCPUs (Intel Xeon).", "Our DFT code, HSE06 single point (6 atoms, 243 k-points): 59 s on 16 vCPUs (AMD EPYC).", "Our DFT code, r²SCAN DFPT Γ-point phonons, permittivity and Born charges with their ground state (6 atoms, 300 k-points, further k-points of its own for the field's response): 19 s on 16 vCPUs (AMD EPYC).", "pydefect, finite-size charge corrections, 39 runs: 2 to 3 s each on 4 vCPUs, summing to 1.7 min.", "Its runs, timed or not, include those on the perfect crystal, and the semilocal search for the defect's structures."]}}